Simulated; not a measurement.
{"material": "AlN with Ca on 12.5% of the cation sites and Si on 12.5% of the cation sites, stress-free", "wanted": "its permittivity, stiffness and piezoelectric constants", "series": ["AlN with 6 X on cation sites and 6 Si on cation sites, in a cell of 48 formula units, stress-free: the element X changes", "AlN with 6 Ca on cation sites and 6 X on cation sites, in a cell of 48 formula units, stress-free: the element X changes", "AlN with n Ca on cation sites and n Si on cation sites, in a cell of 48 formula units, stress-free: the number n changes"], "method": "Plane-wave PAW DFT in our DFT code, at 0 K, in a neutral periodic cell of 48 formula units, Al36Ca6Si6N48, with a smooth cutoff centred at 570 eV (510 in HSE06). Structures were searched with the learned potential PET-MAD, and relaxed on the forces of r²SCAN+rVV10. The cations are in one fixed quasi-random arrangement. The cell's a and c are relaxed, and it keeps its hexagonal shape. Values in r²SCAN, PBEsol, LDA and HSE06 are each relaxed again in that functional, on its own lattice. Gaps are between the last filled and the first empty level on four k-points that include Γ, after a search for lower electronic states. Optical permittivities and Born charges are by perturbation theory, on k-points that our DFT code refines. The ions' harmonic response, the stiffness and the Berry phases are by finite differences on the k-point (¼, ¼, ¼), and in HSE06 on those four points.", "definitions": "Permittivities are relative and at fixed strain, stiffnesses are at fixed field, and piezoelectric constants are the proper ones. All are those of one domain, with no part from moving walls, hopping defects or a change of phase. Axis 3 is c, from a cation to the anion that it bonds along c, and the tensors are averaged about it. d33f = e33/C33 and e31f = e31 − e33·C13/C33 are a clamped film's, kt² = e33²/(e33² + ε₀·ε33·C33), and the sound speed is the longitudinal one at open circuit. The effective polar frequency is that at which one vibration with all the Born charges' strength would give the ions' part of the permittivity. The shifts are means along axis 3, for a field or a strain along it, and linearity is tested only there. Coordinations are Hoppe's effective ones.", "known_errors": ["Mean errors of r²SCAN+rVV10 against measurements at room temperature, with marks that were set beforehand: undoped wurtzites' stiffness, 5% on 15 values (mark 10%); undoped wurtzites' piezoelectric constants, 17% on 6 values (mark 20%); undoped wurtzites' static permittivity, 8% on 5 values (mark 15%); AlScN's stiffness, 5% on 14 values (mark 10%) and 8% on 6 changes with doping (mark 50%); AlScN's piezoelectric constants e, 10% on 11 values (mark 20%) and 22% on 2 changes with doping (mark 50%); AlScN's piezoelectric constants d, 13% on 7 values (mark 30%); d33 in wurtzite alloys other than AlScN, 57% on 4 values (mark 30%), which misses; their gain in d33, 37% on 6 changes with doping (mark 50%); AlN alloys' coupling, 36% on 7 values (mark 30%) and 65% on 2 changes with doping (mark 50%), which misses; AlN alloys' sound speed, 6% on 5 values (mark 7%) and 20% on 3 changes with doping (mark 50%); AlN alloys' static permittivity, 19% on 8 values (mark 20%); wurtzites' optical permittivity, 12% on 11 values (mark 10%) and 37% on 5 changes with doping (mark 50%), which misses.", "For AlN and its alloys alone, the sizes were off by these amounts: static permittivity −35 to +15% (9 values); constants e −13 to +24% (14 values); constants d −22 to +28% (9 values); coupling −4 to +94% (7 values); stiffness −16 to +14% (19 values); optical permittivity −6 to −3% (3 values).", "Most alloys' measured values are films' or resonators', and laboratories differ by up to about half, so that error may not all be the method's. Strained films, GaN's piezoelectric constants and hosts other than AlN, GaN and ZnO weren't checked against measurements.", "Against denser k-meshes, in three alloys, the semilocal permittivities, stiffnesses and e33 moved by 0.2% at most, and the shears' e by under 2%.", "In 8 polar cells VASP, along our DFT code's patterns of shifts, differed on average by 12.6% in the ions' part of ε33, 1.2% in e33 and 0.3% in C33.", "In 12 nitride alloys, the standard deviation between two or three quasi-random arrangements was 0 to 8% in e33, 1 to 12% in d33f and 0 to 5% in ε33."], "phases": {"wurtzite": {"static_permittivity_33": {"r²SCAN+rVV10": 9.89, "r²SCAN": 9.92, "PBEsol": 10.6, "LDA": 10.34, "HSE06": 9.82}, "static_permittivity_11": {"r²SCAN+rVV10": 8.81, "r²SCAN": 8.85, "PBEsol": 9.39, "LDA": 9.17, "HSE06": 8.73}, "optical_permittivity_33": {"r²SCAN+rVV10": 4.55, "r²SCAN": 4.53, "PBEsol": 4.97, "LDA": 4.88, "HSE06": 4.42}, "optical_permittivity_11": {"r²SCAN+rVV10": 4.43, "r²SCAN": 4.41, "PBEsol": 4.82, "LDA": 4.74, "HSE06": 4.31}, "e33_C_per_m2": {"r²SCAN+rVV10": 1.42, "r²SCAN": 1.36, "PBEsol": 1.49, "LDA": 1.57, "HSE06": 1.41}, "e31_C_per_m2": {"r²SCAN+rVV10": -0.53, "r²SCAN": -0.5, "PBEsol": -0.56, "LDA": -0.59, "HSE06": -0.52}, "e15_C_per_m2": {"r²SCAN+rVV10": -0.37, "r²SCAN": -0.34, "PBEsol": -0.39, "LDA": -0.41, "HSE06": -0.36}, "d33_pm_per_V": {"r²SCAN+rVV10": 6.2, "r²SCAN": 5.9, "PBEsol": 7.3, "LDA": 7.4, "HSE06": 6.2}, "d31_pm_per_V": {"r²SCAN+rVV10": -2.6, "r²SCAN": -2.4, "PBEsol": -3.0, "LDA": -3.1, "HSE06": -2.6}, "d15_pm_per_V": {"r²SCAN+rVV10": -3.7, "r²SCAN": -3.5, "PBEsol": -4.3, "LDA": -4.4, "HSE06": -3.6}, "d33f_pm_per_V": {"r²SCAN+rVV10": 4.45, "r²SCAN": 4.3, "PBEsol": 5.08, "LDA": 5.12, "HSE06": 4.45}, "e31f_C_per_m2": {"r²SCAN+rVV10": -1.01, "r²SCAN": -0.95, "PBEsol": -1.1, "LDA": -1.17, "HSE06": -1.0}, "thickness_coupling_kt2_percent": {"r²SCAN+rVV10": 6.7, "r²SCAN": 6.2, "PBEsol": 7.5, "LDA": 8.1, "HSE06": 6.7}, "C33_GPa": {"r²SCAN+rVV10": 318, "r²SCAN": 317, "PBEsol": 294, "LDA": 307, "HSE06": 316}, "C11_GPa": {"r²SCAN+rVV10": 331, "r²SCAN": 329, "PBEsol": 309, "LDA": 324, "HSE06": 331}, "C12_GPa": {"r²SCAN+rVV10": 136, "r²SCAN": 133, "PBEsol": 131, "LDA": 139, "HSE06": 135}, "C13_GPa": {"r²SCAN+rVV10": 108, "r²SCAN": 105, "PBEsol": 106, "LDA": 113, "HSE06": 108}, "C44_GPa": {"r²SCAN+rVV10": 99, "r²SCAN": 99, "PBEsol": 91, "LDA": 94, "HSE06": 100}, "sound_speed_along_c_km_per_s": {"r²SCAN+rVV10": 10.25, "r²SCAN": 10.23, "PBEsol": 9.92, "LDA": 10.06, "HSE06": 10.22}, "gap_eV": {"r²SCAN+rVV10": 2.99, "r²SCAN": 2.99, "PBEsol": 2.43, "LDA": 2.65, "HSE06": 3.77}, "lattice_constants_A": {"r²SCAN+rVV10": [3.165, 5.048], "r²SCAN": [3.169, 5.055], "PBEsol": [3.172, 5.053], "LDA": [3.147, 5.01], "HSE06": [3.166, 5.045]}, "what_explains_them_in_r²SCAN+rVV10": {"c_over_a": 1.595, "mean_u": 0.383, "least_and_most_buckling_of_a_column_A": [0.2, 0.75], "volume_per_cation_site_A3": 21.89, "density_g_per_cm3": 3.244, "by_element": {"Al": {"coordination": 3.8, "bond_A": 1.892, "bader_charge_e": 2.49, "born_charge_11_33_e": [2.58, 2.7], "shift_against_N_pm_per_MV_per_cm": 0.25, "shift_against_N_pm_per_percent_of_strain": 0.84}, "Si": {"coordination": 3.9, "bond_A": 1.78, "bader_charge_e": 3.13, "born_charge_11_33_e": [3.1, 3.16], "shift_against_N_pm_per_MV_per_cm": 0.16, "shift_against_N_pm_per_percent_of_strain": 0.57}, "Ca": {"coordination": 4.0, "bond_A": 2.237, "bader_charge_e": 1.42, "born_charge_11_33_e": [2.15, 2.15], "shift_against_N_pm_per_MV_per_cm": 0.28, "shift_against_N_pm_per_percent_of_strain": 2.11}, "N": {"coordination": 3.5, "bond_A": 1.876, "bader_charge_e": -2.44, "born_charge_11_33_e": [-2.59, -2.69]}}, "largest_shear_stress_that_the_held_shape_leaves_GPa": 0.4, "effective_polar_frequency_11_33_per_cm": [610, 574], "ions'_part_of_the_permittivity_33": {"linear": 5.34, "between fields of ±1 MV/cm": 5.34}, "with_the_ions_clamped": {"e33_C_per_m2": -0.44, "C33_GPa": 442}, "ions'_part_of_e33_C_per_m2": {"linear": 1.85, "between strains of ±0.5%": 1.85}}}}, "changes": {"from": "AlN, stress-free", "the wurtzite phase's static permittivity along c": {"r²SCAN+rVV10": 0.74, "r²SCAN": 0.75, "PBEsol": 0.81, "LDA": 0.81, "HSE06": 0.67, "methods_agree_on_the_sign": "yes"}, "the wurtzite phase's e33, in C/m²": {"r²SCAN+rVV10": -0.09, "r²SCAN": -0.1, "PBEsol": -0.1, "LDA": -0.07, "HSE06": -0.12, "methods_agree_on_the_sign": "yes"}, "the wurtzite phase's d33 with its plane clamped, in pm/V": {"r²SCAN+rVV10": 0.53, "r²SCAN": 0.49, "PBEsol": 0.6, "LDA": 0.69, "HSE06": 0.43, "methods_agree_on_the_sign": "yes"}, "the wurtzite phase's thickness coupling kt², in %": {"r²SCAN+rVV10": -0.1, "r²SCAN": -0.2, "PBEsol": -0.1, "LDA": 0.2, "HSE06": -0.4, "methods_agree_on_the_sign": "no"}, "the wurtzite phase's C33, in GPa": {"r²SCAN+rVV10": -66, "r²SCAN": -67, "PBEsol": -60, "LDA": -64, "HSE06": -65, "methods_agree_on_the_sign": "yes"}}, "r²SCAN+rVV10_structure_of_the_wurtzite_phase": {"cell_A": [[9.494, 0.0, 0.0], [0.0, 10.963, 0.0], [0.0, 0.0, 10.095]], "fractional_positions": {"Al": "0.9989 0.9907 0.9997; 0.1674 0.2563 0.0020; 0.0000 0.1659 0.2488; 0.1601 0.4143 0.2534; 0.9981 0.9982 0.5009; 0.1607 0.2580 0.4978; 0.9957 0.1688 0.7476; 0.1585 0.4194 0.7415; 0.0011 0.4974 0.9984; 0.9929 0.6625 0.2524; 0.1635 0.9181 0.2522; 0.9974 0.5026 0.5039; 0.1497 0.7485 0.4976; 0.9952 0.6673 0.7495; 0.1560 0.9063 0.7528; 0.3313 0.1706 0.2508; 0.4992 0.4211 0.2425; 0.5012 0.2568 0.4914; 0.3236 0.4993 0.0141; 0.5035 0.7333 0.0046; 0.5069 0.9218 0.2577; 0.5138 0.7472 0.4936; 0.5117 0.9016 0.7495; 0.8343 0.2579 0.9959; 0.6689 0.1665 0.2541; 0.6702 0.9999 0.5038; 0.8336 0.2463 0.5012; 0.6669 0.1740 0.7427; 0.8368 0.4175 0.7463; 0.6777 0.4988 0.0070; 0.8326 0.7478 0.9963; 0.8305 0.9199 0.2577; 0.6686 0.5005 0.4982; 0.8345 0.7518 0.5034; 0.6788 0.6655 0.7460; 0.8399 0.9150 0.7484", "Si": "0.1638 0.7414 0.0074; 0.5015 0.2664 0.0141; 0.3316 0.6601 0.2527; 0.3266 0.4979 0.4949; 0.8376 0.4151 0.2546; 0.6724 0.6631 0.2551", "Ca": "0.3385 0.9958 0.9851; 0.3323 0.9992 0.4969; 0.3311 0.1646 0.7418; 0.5011 0.4182 0.7604; 0.3343 0.6829 0.7490; 0.6694 0.0077 0.9841", "N": "0.9964 0.9993 0.1887; 0.1611 0.2536 0.1907; 0.9983 0.1663 0.4361; 0.1654 0.4277 0.4366; 0.0021 0.0047 0.6907; 0.1369 0.2638 0.6796; 0.0006 0.1640 0.9427; 0.1655 0.4206 0.9396; 0.9889 0.4939 0.1934; 0.1716 0.7395 0.1912; 0.9908 0.6607 0.4355; 0.1382 0.9014 0.4294; 0.9962 0.5044 0.6912; 0.1349 0.7552 0.6769; 0.0082 0.6624 0.9525; 0.1461 0.8858 0.9477; 0.3346 0.9988 0.2196; 0.5066 0.2534 0.1926; 0.3292 0.1991 0.4322; 0.4922 0.4318 0.4342; 0.3329 0.9624 0.7231; 0.5208 0.2447 0.6653; 0.3475 0.2049 0.9640; 0.5006 0.4267 0.9957; 0.3230 0.5061 0.2033; 0.5029 0.7260 0.2011; 0.3296 0.6590 0.4306; 0.5271 0.9024 0.4354; 0.3107 0.4944 0.6601; 0.5353 0.7488 0.6703; 0.3201 0.6631 0.9749; 0.5126 0.8768 0.9301; 0.6702 0.0034 0.2067; 0.8330 0.2637 0.1913; 0.6698 0.1688 0.4375; 0.8353 0.4133 0.4293; 0.6736 0.0033 0.6991; 0.8341 0.2525 0.6896; 0.6537 0.2111 0.9354; 0.8387 0.4205 0.9391; 0.6850 0.5043 0.2023; 0.8211 0.7449 0.1929; 0.6753 0.6615 0.4260; 0.8340 0.9159 0.4459; 0.6928 0.5095 0.6771; 0.8368 0.7511 0.6907; 0.6724 0.6549 0.9414; 0.8546 0.9009 0.9316"}}, "run_times": ["one phase's search with PET-MAD, and its r²SCAN+rVV10 relaxations in our DFT code, 2 runs (96 atoms): 108 to 193 s each on 8 vCPUs (AMD EPYC).", "r²SCAN+rVV10 relaxations and responses to fields and strains, for 1 phase, in our DFT code (96 atoms): 656 s on 16 vCPUs (AMD EPYC).", "the phases relaxed again in r²SCAN, in our DFT code, with steps from PET-MAD (96 atoms): 40 s on 8 vCPUs (AMD EPYC).", "r²SCAN relaxations and responses to fields and strains, for 1 phase, in our DFT code (96 atoms): 578 s on 16 vCPUs (AMD EPYC).", "the phases relaxed again in PBEsol, in our DFT code, with steps from PET-MAD (96 atoms): 43 s on 8 vCPUs (AMD EPYC).", "PBEsol relaxations and responses to fields and strains, for 1 phase, in our DFT code (96 atoms): 417 s on 16 vCPUs (AMD EPYC).", "the phases relaxed again in LDA, in our DFT code, with steps from PET-MAD (96 atoms): 33 s on 8 vCPUs (AMD EPYC).", "LDA relaxations and responses to fields and strains, for 1 phase, in our DFT code (96 atoms): 283 s on 16 vCPUs (AMD EPYC).", "HSE06 relaxations and responses to fields and strains, for 1 phase, in our DFT code (96 atoms): 128 s on one H200."]}